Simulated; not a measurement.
{"formula": "GaAlO3", "space_group": "R32", "property": "a calculation that gave no result", "of": {"calculation": "a search for hops in a learned potential", "settings": {"ion": "Al", "by": "interstitial"}}, "method": {"name": "a search for hops in a learned potential, for the crystal as relaxed in r²SCAN", "program": "UPET 0.3.1, and the DFT code"}, "notes": ["The remaining notes are on the crystal's structure and ground state.", "The gap in r²SCAN is typically 20 to 30% too narrow, by our tests."], "structure": {"cell": {"a": 4.876, "c": 13.212}, "sites": [["Ga", "6c", 0, 0, 0.1043], ["Al", "6c", 0, 0, 0.3971], ["O", "9d", 0.3165, 0, 0], ["O", "9e", 0.7055, 0, 0.5]], "relaxed_in": "r²SCAN", "starting_structure": "an ordered model of a disordered alloy, made by putting other elements into a structure from the Materials Project or the Crystallography Open Database and relaxing it with the learned potential PET-OMat"}, "ground_state": {"method": "r²SCAN", "program": "dft", "energy_above_hull_meV_per_atom": 20, "magnetic_order": "none"}, "notes_on_the_results": {"notes": ["No barrier is given for interstitial Al, since the search in the learned potential failed to reach the saddle of a hop that may decide the barrier, and a second search, in PET-OMat, gave no sound path either. So DFT had no sound path to calculate. The search ran in the learned potential PET-MAD, in a supercell of 80 atoms that repeats every 9.8 Å, with the crystal's lattice held. The interstitial and its saddles were then relaxed again in a cell of 320 atoms (14.3 Å), whose energies are given. The potential has no notion of charge. The interstitial can rest in several forms. Form A is at (0.67, 0.33, 0.08), with 6 O at 1.88 Å and 1 Ga at 2.39 Å. Form B, which is 3.51 eV higher, is at (0.31, 0.26, 0.06), with 4 O at 1.72 to 1.93 Å and 1 Ga at 2.17 Å. Energies are counted from the interstitial's lowest form. The interstitial's lowest hops are one from form B to form B, of 2.71 Å along ⟨2 −2 1⟩, with its saddle at 2.69 eV in the smaller cell; one from form B to form B, of 2.41 Å along ⟨2 −1 0⟩, at 2.70 eV in the smaller cell; one from form A to form A, in which 2 atoms move, but not in step, by 2.83 and 1.96 Å, at 3.05 eV; one from form A to form A, of 3.55 Å along ⟨2 −2 1⟩, at 3.42 eV; one from form A to form B, of 1.62 Å, at 3.57 eV (2.77 in the smaller cell). A saddle that is given only for the smaller cell couldn't be followed into the larger. Of 32 candidate hops, 7 were followed to a saddle, and 2 of those proved to be several hops in a row. As the potential relaxes them, without DFT, the hops that it followed to a saddle cross the crystal in the ab plane at 3.05 eV, which is at best an upper limit. That figure doesn't count as a value. Halfway along, and roughly relaxed by the potential in the smaller cell, one hop whose saddle wasn't reached lies at 2.36 eV. The search broke down there, so that is no result. Its band had its highest image at 70.84 eV when given up, which is no result either. The search was then repeated with PET-OMat as the potential. As the potential relaxes them, without DFT, the hops that it followed to a saddle cross the crystal in the ab plane at 3.23 eV, which fails a check and may be far off. That figure doesn't count as a value. Halfway along, and roughly relaxed by the potential in the smaller cell, one hop whose saddle wasn't reached lies at 1.76 eV. The search broke down there, so that is no result. Its band had its highest image at 90.08 eV when given up, which is no result either. Every barrier, place, length and energy here, but the perfect crystal's, comes from structures that the learned potential relaxed and DFT didn't. Fixed settings of the search for hops, unless a run says otherwise: BFGS relaxes the defect's forms to 0.015 eV/Å or for 150 steps, whichever comes first. Each hop is first relaxed halfway along, in up to 5 of the roomiest ways past the atoms in between. Only hops that may bear on a barrier, and a few more, get a band, by one of those ways. Another way gets one only if its middle lies below that band's top, so a lower way can be missed. A band starts with 5 to 9 images between its ends, and has springs of 1 eV/Å² and the improved tangent. FIRE moves it to 0.3 eV/Å or for 25 steps, and then, with its top image climbing and looser limits for the others, to 0.04 eV/Å or for 80 steps. A band that passes a resting place is split there. A top image that hasn't settled is then moved on its own, by BFGS. A hop is given up if its ends relax to other places, if over 0.12 eV/Å is left on its top image, or if an atom jumps over 2.2 Å between images. In a larger cell BFGS relaxes each form and saddle to 0.01 eV/Å or for 110 steps, with a saddle kept from moving along its band. Any band still running 120 minutes into the search is stopped, and so is any relaxation at 180 minutes. Within one search, any second potential only recalculates the energies, with no atom moved, and its figures aren't given here."]}, "run_times": {"this_calculation": ["The learned potential PET-MAD, relaxations and nudged elastic bands for an interstitial's hops, then single points of the smaller cell in PET-OMat (81 atoms, at least 7 paths, minima and saddles relaxed again with 321 atoms): 2.1 h on 16 vCPUs (AMD EPYC).", "The learned potential PET-OMat, relaxations and nudged elastic bands for an interstitial's hops, then single points of the smaller cell in PET-MAD (81 atoms, at least 6 paths, minima and saddles relaxed again with 321 atoms): 1.8 h on 16 vCPUs (AMD EPYC).", "Together these used 62 vCPU-hours."]}}